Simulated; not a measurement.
{"formula": "Sr2NiIrAl4", "space_group": "Amm2", "property": "relaxed structure and formation energy", "method": {"name": "r²SCAN", "program": "dft", "known_error": "On alloys and other crystals with few anions or none in our tests, it missed measured formation enthalpies by 0.05 eV per atom and volumes by 1.5% on average. Its competing phases and elements may have used any of our builds. Put on one zero, their energies agreed within 0.13 meV per atom in nine of ten, but about one magnetic run in fifty ended in another state."}, "notes": ["A learned potential took the relaxation's first steps, and DFT finished it. No distortion of lower symmetry was looked for, except any that an order of spins or orbitals brings, so the crystal may be unstable against one.", "The values with spin–orbit coupling rest on a further run, with no atom moved. All the others leave it out.", "The hull is built from a list of measured and predicted phases of these elements, in the same method. Most of those were relaxed by a learned potential and then loosely by DFT, which in a few left the potential's cell as it was.", "In our tests the cohesive energies of 22 transition metals missed by 0.4 eV per atom on average, and a compound carries its elements' errors in proportion.", "The states at the Fermi level are averaged over about 0.1 eV.", "A label such as Sr1 counts that element's sites, in the structure's order.", "Our list of phases has no other structure of this formula, so none was compared."], "structure": {"cell": {"a": 7.237, "b": 4.162, "c": 11.439}, "sites": [["Sr", "2a", 0, 0, 0], ["Sr", "2b", 0.5, 0, 0.0922], ["Ni", "2a", 0, 0, 0.2645], ["Ir", "2b", 0.5, 0, 0.8244], ["Al", "4c", 0.182, 0, 0.7299], ["Al", "4c", 0.3068, 0, 0.3573]], "relaxed_in": "r²SCAN", "before_relaxation": {"source": "a calculated one from the Open Quantum Materials Database", "space_group": "Amm2", "cell": {"a": 7.271, "b": 4.17, "c": 11.356}, "sites": [["Sr", "2a", 0, 0, 0], ["Sr", "2b", 0.5, 0, 0.0976], ["Ni", "2a", 0, 0, 0.2676], ["Ir", "2b", 0.5, 0, 0.8274], ["Al", "4c", 0.1842, 0, 0.7278], ["Al", "4c", 0.3063, 0, 0.366]]}}, "values": {"formation_energy_eV_per_atom": -0.58, "energy_above_hull_meV_per_atom": 20, "cohesive_energy_eV_per_atom": 4.3, "band_gap_eV": 0.0, "states_at_fermi_level_per_eV_per_atom": 0.48, "unenhanced_sommerfeld_coefficient_mJ_per_K2_per_mol_of_atoms": 1.13, "density_g_per_cm3": 5.15, "volume_Å3_per_atom": 21.53, "magnetic_order": "none", "formation_energy_with_spin_orbit_eV_per_atom": -0.574, "band_gap_with_spin_orbit_eV": 0.0, "states_at_fermi_level_with_spin_orbit_per_eV_per_atom": 0.48, "dimensions_of_bonding": 3, "is_polar": true, "nearest_neighbours_Å": {"Ni–Al": 2.46, "Ir–Al": 2.54, "Sr–Ni": 3.03, "Sr–Ir": 3.06}, "neighbours": {"Sr1": "3 Ni (1 at 3.03 and 2 at 3.40 Å), 10 Al (2 at 3.36, 4 at 3.45 and 4 at 3.60 Å) and 2 Sr at 3.77 Å", "Sr2": "3 Ir (1 at 3.06 and 2 at 3.37 Å), 10 Al (2 at 3.34, 4 at 3.48 and 4 at 3.67 Å) and 2 Sr at 3.77 Å", "Ni": "6 Al (2 at 2.46 and 4 at 2.49 Å) and 3 Sr (1 at 3.03 and 2 at 3.40 Å)", "Ir": "6 Al at 2.54 Å and 3 Sr (1 at 3.06 and 2 at 3.37 Å)", "Al1": "2 Ni at 2.49 Å, 1 Ir at 2.54 Å, 3 Al (1 at 2.63 and 2 at 2.70 Å) and 5 Sr (1 at 3.36, 2 at 3.48 and 2 at 3.60 Å)", "Al2": "1 Ni at 2.46 Å, 2 Ir at 2.54 Å, 3 Al (2 at 2.70 and 1 at 2.80 Å) and 5 Sr (1 at 3.34, 2 at 3.45 and 2 at 3.67 Å)"}, "lowest_mixture_of_other_formulas": [{"formula": "Sr2Ir3Al9", "space_group": "Cmcm", "share_of_atoms": 0.583, "formation_energy_eV_per_atom": -0.737, "structure_is_by_analogy": true}, {"formula": "NiAl", "space_group": "Pm-3m", "share_of_atoms": 0.25, "formation_energy_eV_per_atom": -0.676, "structure_is_from": "the Materials Project"}, {"formula": "Sr", "share_of_atoms": 0.167}], "energy_above_that_mixture_meV_per_atom": 20}, "notes_on_the_results": {"notes": ["The formation energy is relative to fcc Sr (ferromagnetic in r²SCAN, unlike the real metal; the moments lower that metal by about 8 meV per Sr atom), ferromagnetic fcc Ni, fcc Ir and fcc Al.", "No moments survive from a start with parallel spins."]}, "run_times": {"relaxation_and_ground_state": ["The learned potential PET-OMat, first guess at the structure, which DFT may not use (8 atoms): 11 s on 4 vCPUs (Intel Xeon).", "r²SCAN single point, 4 runs (8 atoms): from 16 s (225 k-points, light settings) to 26 s (225 k-points, spin-polarised, light settings) on 4 vCPUs (AMD EPYC), summing to 86 s.", "r²SCAN relaxation (8 atoms, 240 k-points, 6 steps): 13 s on 16 vCPUs (AMD EPYC).", "r²SCAN single point with band energies (8 atoms, 300 k-points, bands at 244 k-points): 10 s on 16 vCPUs (AMD EPYC).", "r²SCAN single point with density of states (8 atoms, 108 k-points, 864-point k-mesh for the density of states): 25 s on 4 vCPUs (AMD EPYC).", "r²SCAN+SOC single point with density of states (8 atoms, 108 k-points, 864-point k-mesh for the density of states): 26 s on 16 vCPUs (AMD EPYC).", "Together these used 21 vCPU-minutes."]}}